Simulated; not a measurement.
{"formula": "Ba2Sr4Sb3O2", "space_group": "I4/mmm", "property": "relaxed structure and formation energy", "method": {"name": "r²SCAN+rVV10", "program": "dft"}, "notes": ["A learned potential took the relaxation's first steps, and DFT finished it. No distortion of lower symmetry was looked for, except any that an order of spins or orbitals brings, so the crystal may be unstable against one.", "The values with spin–orbit coupling rest on a further run, with no atom moved. All the others leave it out.", "The hull is built from a list of measured and predicted phases of these elements, in the same method. Most of those were relaxed by a learned potential and then loosely by DFT, which in a few left the potential's cell as it was.", "The states at the Fermi level are averaged over about 0.1 eV.", "A label such as Sb1 counts that element's sites, in the structure's order.", "The formation energy is relative to bcc Ba, fcc Sr (ferromagnetic in r²SCAN+rVV10, unlike the real metal; the moments lower that metal by about 8 meV per Sr atom), rhombohedral Sb and O₂ molecules.", "Our list of phases has no other structure of this formula, so none was compared."], "structure": {"cell": {"a": 5.059, "c": 27.019}, "sites": [["Ba", "4e", 0, 0, 0.3073], ["Sr", "8g", 0, 0.5, 0.0817], ["Sb", "2a", 0, 0, 0], ["Sb", "4e", 0, 0, 0.1707], ["O", "4e", 0, 0, 0.4015]], "relaxed_in": "r²SCAN+rVV10", "before_relaxation": {"source": "a calculated one from the Alexandria database", "space_group": "I4/mmm", "cell": {"a": 5.1, "c": 27.474}, "sites": [["Ba", "4e", 0, 0, 0.3074], ["Sr", "8g", 0, 0.5, 0.0818], ["Sb", "2a", 0, 0, 0], ["Sb", "4e", 0, 0, 0.1708], ["O", "4e", 0, 0, 0.402]]}}, "values": {"formation_energy_eV_per_atom": -1.877, "energy_above_hull_meV_per_atom": 90, "cohesive_energy_eV_per_atom": 4.27, "band_gap_eV": 0.0, "states_at_fermi_level_per_eV_per_atom": 0.48, "unenhanced_sommerfeld_coefficient_mJ_per_K2_per_mol_of_atoms": 1.14, "density_g_per_cm3": 4.91, "volume_Å3_per_atom": 31.43, "magnetic_order": "none", "formation_energy_with_spin_orbit_eV_per_atom": -1.883, "band_gap_with_spin_orbit_eV": 0.0, "states_at_fermi_level_with_spin_orbit_per_eV_per_atom": 0.43, "dimensions_of_bonding": 3, "is_polar": false, "nearest_neighbours_Å": {"Ba–O": 2.55, "Sr–O": 2.57, "Sr–Sb": 3.36}, "neighbours": {"Ba": "1 O at 2.55 Å and 5 Sb (4 at 3.63 and 1 at 3.69 Å)", "Sr": "2 O at 2.57 Å (160° apart) and 4 Sb (2 at 3.36 and 2 at 3.49 Å)", "Sb1": "8 Sr at 3.36 Å [distorted cube]", "Sb2": "4 Sr at 3.49 Å and 5 Ba (4 at 3.63 and 1 at 3.69 Å)", "O": "1 Ba at 2.55 Å and 4 Sr at 2.57 Å [OBaSr₄ square pyramid]"}, "shortest_distances_of_other_pairs_Å": {"Sr–Sr": 3.58, "Ba–Sr": 3.92}, "lowest_mixture_of_other_formulas": [{"formula": "Ba2Sr2Sb2O", "space_group": "I4/mmm", "share_of_atoms": 0.509, "formation_energy_eV_per_atom": -1.883, "structure_is_from": "OQMD"}, {"formula": "Sr4Sb2O", "space_group": "I4/mmm", "share_of_atoms": 0.255, "formation_energy_eV_per_atom": -1.845, "structure_is_from": "the Materials Project"}, {"formula": "SrO", "space_group": "Fm-3m", "share_of_atoms": 0.145, "formation_energy_eV_per_atom": -3.043, "structure_is_from": "the Materials Project"}, {"formula": "Ba2Sb3", "space_group": "P2_1/c", "share_of_atoms": 0.091, "formation_energy_eV_per_atom": -1.057, "structure_is_from": "the Materials Project"}], "energy_above_that_mixture_meV_per_atom": 90}, "notes_on_the_results": {"notes": ["No lower state came from starting with parallel or opposed spins. The first, coarse run had moments, which died in the relaxation."], "on_the_method": {"known_error": "On compounds with a large volume per atom in our tests, it missed measured formation enthalpies by 0.06 eV per atom and volumes by 1.7% on average. Its competing phases and elements may have used any of our builds. Put on one zero, their energies agreed within 0.13 meV per atom in nine of ten, but about one magnetic run in fifty ended in another state."}}, "run_times": {"relaxation_and_ground_state": ["The learned potential PET-MAD, first guess at the structure, which DFT may not use (11 atoms): 10 s on 4 vCPUs (Intel Xeon).", "r²SCAN+rVV10 single point, 8 runs (11 atoms): from 9 s (100 k-points, light settings) to 31 s (100 k-points, spin-polarised, light settings) on 4 vCPUs (AMD EPYC), summing to 2.4 min.", "r²SCAN+rVV10 single point, 3 runs (22 atoms, spin-polarised, light settings): from 15 s to 17 s (both of those: 64 k-points) on 16 vCPUs (AMD EPYC), summing to 47 s.", "r²SCAN+rVV10 relaxation, 2 runs (11 atoms, 128 k-points, spin-polarised, 6 steps): 20 to 31 s each on 16 vCPUs.", "r²SCAN+rVV10 single point with band energies (11 atoms, 128 k-points, bands at 91 k-points): 12 s on 16 vCPUs (AMD EPYC).", "r²SCAN+rVV10 single point with density of states (11 atoms, 64 k-points, 512-point k-mesh for the density of states): 13 s on 16 vCPUs (AMD EPYC).", "r²SCAN+rVV10+SOC single point with density of states (11 atoms, 64 k-points, 512-point k-mesh for the density of states): 22 s on 16 vCPUs (AMD EPYC).", "Together these used 49 vCPU-minutes."]}}